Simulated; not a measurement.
{"formula": "Ba2SiTe2Se2", "space_group": "P2_1/m", "property": "orbital make-up of the electronic states", "method": {"name": "r²SCAN+rVV10, with Löwdin's projections of the states", "program": "our DFT code", "known_error": "In our tests on 61 crystals, our DFT code and VASP agreed within 0.05 eV on a centre and 1 point on a share nine times in ten, but another choice of orbitals often changes a share by 10 to 60% of itself, and typically moves a centre by 0.1 eV, or by 0.3 for an early metal's d and 0.7 for a metal's p."}, "notes": ["Our DFT code projects the states on free atoms' orbitals, made orthogonal by Löwdin's method, and our own script averages over energy, so counts and shares are approximate.", "A shell's centre is the mean energy of the middle 80% of its filled states, over all its element's atoms, and its marks are the means around their 10% and 90% points. Its count includes its share of the bonds, so a formally empty shell has one too.", "Energies are from the valence-band top, and states are counted down to −17 eV. A shell may have gaps between its marks, so its centre is a mean and needn't be a level. Weight in a distant band can pull a mark far out, and the centre too.", "The shares of the highest filled and the lowest empty state are means over any states that are degenerate with them. Those within 0.3 eV can differ, since a flatter band nearby can outweigh that state.", "The rest of the states lies in shells that aren't named, such as most elements' outer s, or in no orbital, as between the atoms. At the lowest empty state it is so large that the named shells are a poor description. Most metals' empty p shells aren't projected on, so their neighbours' counts and shares take in part of that weight.", "The empty d shell of Ba is projected on for the shares, and not for the counts.", "The d shell of Ba is wide enough to take in part of the neighbours' states, so its weight in the filled states can be too high.", "These states are calculated without spin–orbit coupling, which would split Ba 5p, Se 4p and Te 5p.", "The remaining notes are on the crystal's structure and ground state.", "The gap in r²SCAN+rVV10 is typically 20 to 30% too narrow, by our tests.", "With spin–orbit coupling a gap in r²SCAN+rVV10 is usually too narrow, so it needn't be nearer the real one than the gap without."], "values": {"filled_shells": {"Ba 5p": {"electrons_per_atom": 6.0, "centre_eV": -12.88, "lower_mark_eV": -13.4, "upper_mark_eV": -12.2}, "Si 3p": {"electrons_per_atom": 2.4, "centre_eV": null, "lower_mark_eV": null, "upper_mark_eV": -3.0}, "Te 5s": {"electrons_per_atom": 1.8, "centre_eV": -10.27, "lower_mark_eV": -11.2, "upper_mark_eV": -6.7}, "Te 5p": {"electrons_per_atom": 4.9, "centre_eV": -1.59, "lower_mark_eV": -4.1, "upper_mark_eV": -0.5}, "Se 4p": {"electrons_per_atom": 4.9, "centre_eV": -2.25, "lower_mark_eV": -4.7, "upper_mark_eV": -0.9}}, "shares_within_0.3_eV_of_the_valence_band_top_percent": {"Te 5p": 81, "Se 4p": 14, "Ba 5d": 3, "the rest": 2}, "shares_within_0.3_eV_of_the_conduction_band_bottom_percent": {"Ba 5d": 24, "Te 5p": 24, "Se 4p": 8, "Si 3p": 8, "Te 5s": 3, "the rest": 34}, "shares_of_the_highest_filled_state_percent": {"Te 5p": 83, "Se 4p": 14, "Ba 5d": 2, "the rest": 2}, "shares_of_the_lowest_empty_state_percent": {"Te 5p": 26, "Ba 5d": 17, "Se 4p": 8, "Si 3p": 5, "Te 5s": 2, "the rest": 41}}, "structure": {"cell": {"a": 7.318, "b": 7.169, "c": 9.363, "beta": 108.69}, "sites": [["Ba", "2e", 0.2111, 0.25, 0.0485], ["Ba", "2e", 0.2442, 0.25, 0.5628], ["Si", "2e", 0.7959, 0.25, 0.2057], ["Te", "2e", 0.6019, 0.25, 0.3835], ["Te", "2e", 0.6282, 0.25, 0.9261], ["Se", "4f", 0.0037, 0.4998, 0.7393]], "relaxed_in": "r²SCAN+rVV10", "starting_structure": "a calculated one from the Open Quantum Materials Database"}, "ground_state": {"method": "r²SCAN+rVV10", "program": "our DFT code", "energy_above_hull_meV_per_atom": 0, "magnetic_order": "none"}, "notes_on_the_results": {"notes": ["Part of Si 3p lies far down, among the s bands, which pull its lower mark down to −12.2 eV, and can pull its centre too, which comes out at −5.47 eV, so neither is given as a value.", "The highest energy at which Ba 5p holds most of the states is −12.28 eV, with no empty range between that and the next filled states."]}, "run_times": {"this_property": ["Our DFT code, r²SCAN+rVV10 single point with density of states, 2 runs (14 atoms, 48 k-points, 448-point k-mesh for the density of states): 51 to 55 s each on 16 vCPUs (AMD EPYC).", "Of these, the runs added for the analysis of the shells (methods run: r²SCAN+rVV10) used 15 vCPU-minutes.", "Of these, the runs added for the analysis of the band edges (methods run: r²SCAN+rVV10) used 14 vCPU-minutes.", "A calculation may also rest on runs that weren't added for it."]}}